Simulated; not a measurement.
{"formula": "Tl3Nd2HoS6", "space_group": "C2/m", "property": "Bader charges", "method": {"name": "r²SCAN+rVV10, with Bader's analysis of the density", "program": "our DFT code", "known_error": "In our tests on ten compounds of lanthanides with 4f in the core, our DFT code's charge on the lanthanide was 0.03 to 0.08 e higher than VASP's, and no other element's differed by more."}, "notes": ["A Bader charge is not an oxidation state: in a salt it's usually smaller, and in an alloy it also counts how the atoms share the space.", "Our own script averages the atoms' charges, and gives any maximum of the density on a bond between two like atoms of a non-metal or metalloid to those atoms.", "The values leave out spin–orbit coupling.", "The remaining notes are on the crystal's structure and ground state.", "Nd and Ho are calculated as trivalent, with their 4f electrons held in the core, so those moments and levels are left out. Their PAW files are pslibrary's, regenerated with an added f projector that was set by agreement with VASP.", "The gap in r²SCAN+rVV10 is typically 20 to 30% too narrow, by our tests.", "The ground state's values with spin–orbit coupling are our DFT code's without it, plus the changes that VASP finds in r²SCAN, since our DFT code can't add it with our PAW files that hold 4f electrons in the core."], "values": {"mean_charges_e": {"Tl": 0.61, "Nd": 1.94, "Ho": 1.95, "S": -1.28}, "mean_basin_volumes_Å3": {"Tl": 30.0, "Nd": 19.0, "Ho": 15.4, "S": 29.8}}, "structure": {"cell": {"a": 7.078, "b": 12.255, "c": 7.802, "beta": 107.58}, "sites": [["Tl", "2a", 0, 0, 0], ["Tl", "4g", 0, 0.332, 0], ["Nd", "4h", 0, 0.1666, 0.5], ["Ho", "2d", 0, 0.5, 0.5], ["S", "4i", 0.2461, 0, 0.7062], ["S", "8j", 0.2293, 0.3388, 0.7036]], "relaxed_in": "r²SCAN+rVV10", "starting_structure": "a calculated one from the Alexandria database"}, "ground_state": {"method": "r²SCAN+rVV10", "program": "our DFT code", "energy_above_hull_meV_per_atom": 4, "magnetic_order_without_4f_moments": "none"}, "run_times": {"this_property": ["Our DFT code, r²SCAN+rVV10 single point with Bader charges (12 atoms, 135 k-points): 16 s on 16 vCPUs (Intel Xeon)."]}}